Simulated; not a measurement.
{"formula": "Y2RuSn", "space_group": "P4/mmm", "property": "Mössbauer parameters", "of": {"nucleus": "119Sn"}, "method": {"name": "r²SCAN", "program": "dft", "known_error": "In our tests its isomer shifts missed 27 measured ones by 0.12 mm/s on average, and its splittings were typically a quarter off, and too large for tin(II)."}, "notes": ["The parameters are for atoms at rest. Velocities are for the γ ray of 23.87 keV. The splitting has the sign of eQVzz, for the excited level's tabulated quadrupole moment Q of −132 mb (Stone, IAEA, INDC(NDS)-0833, 2021).", "The isomer shift is against CaSnO₃ or SnO₂, from the density at the nucleus by a straight line that is fitted to the measured shifts of 27 sites. How well it ranks similar crystals hasn't been tested.", "Spin–orbit coupling is left out, which can move the gradients at and beside Sn. In our tests it moved some heavy elements' by next to nothing, and Bi's in Bi₂Se₃ by over half."], "structure": {"cell": {"a": 3.405, "c": 8.062}, "sites": [["Y", "2g", 0, 0, 0.2066], ["Ru", "1c", 0.5, 0.5, 0], ["Sn", "1d", 0.5, 0.5, 0.5]], "relaxed_in": "r²SCAN", "starting_structure": "a calculated one from the Alexandria database"}, "values": {"sites": {"Sn": {"isomer_shift_mm_per_s": 2.12, "quadrupole_splitting_mm_per_s": 1.37, "Vzz_1e21_V_per_m2": -16.5, "asymmetry": 0, "Vzz_axis": "along c"}}}, "ground_state": {"method": "r²SCAN", "program": "dft", "energy_above_hull_meV_per_atom": 108, "magnetic_order": "none"}, "notes_on_the_results": {"notes": ["By Löwdin's projections, Sn's valence shell holds 1.46 s and 2.92 p electrons, of which the p orbital along the axis of Vzz holds 1.12 electrons, and the two across it 0.90 each on average. These counts move charge from anions to cations, so they compare only between sites with like neighbours, and to about 0.03 electron. In our tests such counts followed large changes of a gradient, but not always those of about 10%. In a few test crystals an s electron was worth about +3.6 mm/s of shift, and a p electron −0.4."]}, "run_times": {"this_property": ["r²SCAN single point with electric field gradients (4 atoms, 10,580 k-points): 12 s on 16 vCPUs (AMD EPYC).", "r²SCAN single point with electric field gradients (4 atoms, 4,046 k-points): 21 s on 4 vCPUs (AMD EPYC).", "r²SCAN single point (4 atoms, 2,250 k-points): 23 s on 4 vCPUs (AMD EPYC).", "Together these used 6.1 vCPU-minutes."]}}